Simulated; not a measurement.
{"material": "amorphous SiO₂/largely crystalline HfO₂ with an oxide layer of 75% Dy and 25% Ta", "family": "dipole layers between amorphous silica and largely crystalline hafnia", "design": {"dopant": "Dy", "codopant": "Ta", "share": 25}, "added_cations_1e14_per_cm2": {"Dy": 5.44, "Ta": 1.81}, "method": "Learned potentials made this structure. NEP89 quenched the two films, and PET-MAD relaxed them, and then, with every mass set to 25 u, melted the middle of the stack at 5000 K, held it at 3200 K for 4.5 ps, cooled it to 1400 K in 9 ps and then to 100 K, and relaxed it. r²SCAN in our DFT code at 500 eV (PAW, Γ point, dipole correction) then relaxed it for up to 12 steps, towards 0.12 eV/Å. Atoms tagged 0 stayed where the potentials put them, and those tagged 2 moved as one body. The undoped stacks' and crystalline oxides' values were calculated beforehand in our DFT code, with the same PAW files. A threshold shift is the vacuum step of a blank, which is the same stack with a layer of HfO₂, less this stack's. The learned potential is poor for open 4f shells, so it melted Y in place of Dy, and only the DFT relaxation tells the two apart. There Dy is trivalent, with its 4f electrons held in the core, so their levels are left out of the gap.", "check_against_measurements": "This method missed its check: for six elements, differences between mean shifts were 0.32 V off, where 0.25 was allowed and predicting no change gives 0.44. That supports a large change's direction, and not its size. The other quantities are unchecked. Measured with Dy alone, in other stacks: about −0.25 V from a 1 nm cap, of which an unknown share reached the interface (Van Elshocht et al., Journal of Vacuum Science and Technology B 27, 209, 2009).", "limits": "There is no silicon channel, gate metal or fixed charge, and the layer was put at the interface by hand. The potentials have no explicit long-range electrostatics. PET-MAD's energies favour large dipoles more than r²SCAN's do, so it probably exaggerates differences between layers. The slab's free faces can set its gap. The melt's height is fixed by an assumed volume for each oxide, which the added thickness mostly repeats.", "note": "This is one small glass. Its step scatters from glass to glass by 0.6 to 1.2 V, depending on the layer, so only the mean of many is a prediction. A state's shares are as our DFT code divides it among the atoms, and another division would give other shares.", "caution": "Some of these results are doubtful; see the notes after them.", "zero_of_the_shifts": "The blank only adds HfO₂ to HfO₂, which should shift nothing, yet its vacuum step lies 0.26 ± 0.05 V from that of the stack with no layer, for an unknown cause. So the zero of these shifts is unsure by about that much, and those from the blank were mostly more negative than the measured ones.", "threshold_shift_of_all_cells_V": {"mean": -0.302, "standard_error": 0.072, "cells": 127, "mean_from_the_stack_with_no_layer": -0.039}, "r2SCAN": {"vacuum_step_hafnia_less_silica_eV": -0.351, "slab_gap_eV": 3.757, "highest_filled_state_shares": {"O": 0.96, "Si": 0.0, "Hf": 0.04, "Dy": 0.0, "Ta": 0.0}, "lowest_empty_state_shares": {"O": 0.36, "Si": 0.01, "Hf": 0.08, "Dy": 0.03, "Ta": 0.52}, "threshold_shift_V": -0.794, "largest_force_left_eV_per_angstrom": 0.055, "dopants": {"Dy": {"effective_coordination_number": 5.25, "oxygen_bond_angstrom": 2.257, "share_of_its_oxygens_on_Si": 0.32, "share_of_its_oxygens_on_Hf": 0.64}, "Ta": {"effective_coordination_number": 5.13, "oxygen_bond_angstrom": 1.947, "share_of_its_oxygens_on_Si": 0.27, "share_of_its_oxygens_on_Hf": 0.55}}, "Si_O_Si_bridges": 44, "oxygens_on_one_Si": 8, "O_O_bonds": 0}, "structure_from_the_learned_potentials": {"cell_angstrom": [10.5, 10.5, 29.0], "elements": "O O O O O O O O O Si O O Si Si O Si Si Si O O O O O O O Si O O O O O Si O O O O O O O O O O Si Si Si O Si O O O Si O O O Si Si O O Si Si Si O Si O Si Si O O Si O Si Si O Hf O O Hf Hf Hf O O Hf Hf O O O O Hf O O O O Hf Hf Hf Hf Hf O O O O Hf Hf O O O Hf O Hf O O O Hf Hf O O Hf O O Hf O Hf O O O Hf Hf O O O O O O Hf O O O O O O O O O O Dy Dy O O Dy Dy O Ta O Ta O Dy O O O O O O O O O Dy", "tags": "0110111011010100010100100010011100100001110011011111110100010000010011112111221212211112112211111122211222221222112122222212122111112212221211111111111111111111111111", "positions_angstrom": [[2.528, 2.356, 7.651], [2.5, 8.292, 11.0], [9.726, 0.082, 10.539], [9.384, 2.866, 5.378], [2.671, 2.951, 12.378], [0.274, 3.869, 12.042], [0.141, 9.365, 12.823], [5.701, 1.542, 8.036], [5.921, 0.097, 11.886], [2.487, 8.606, 9.382], [9.777, 0.232, 5.648], [1.697, 5.78, 13.408], [1.121, 2.605, 8.425], [10.074, 0.172, 12.113], [4.651, 5.591, 5.108], [5.046, 5.304, 8.262], [5.757, 1.38, 6.423], [10.237, 9.512, 9.475], [10.267, 6.33, 7.463], [8.657, 0.608, 12.765], [6.161, 8.542, 7.766], [0.676, 4.146, 8.268], [4.692, 8.334, 12.433], [8.3, 8.687, 6.096], [2.06, 7.514, 8.249], [2.782, 2.344, 6.032], [3.35, 0.136, 12.071], [6.246, 7.569, 5.323], [6.214, 5.723, 7.231], [9.861, 8.041, 10.066], [1.335, 9.738, 9.249], [0.672, 5.426, 12.294], [2.756, 3.814, 5.344], [6.211, 10.37, 5.949], [6.988, 2.39, 10.395], [10.495, 1.789, 7.583], [9.468, 9.701, 8.102], [2.093, 6.323, 5.939], [4.251, 1.66, 5.81], [4.019, 9.082, 9.123], [1.302, 2.362, 10.031], [6.342, 8.458, 10.399], [6.706, 8.83, 6.269], [8.045, 3.649, 5.964], [3.171, 9.034, 12.273], [4.466, 1.731, 10.252], [3.29, 5.213, 5.927], [9.62, 6.249, 12.204], [0.648, 1.346, 12.355], [4.883, 6.626, 9.197], [4.006, 3.611, 13.074], [5.418, 3.998, 9.113], [7.261, 8.64, 13.034], [9.444, 10.039, 15.161], [1.117, 7.121, 6.978], [4.614, 1.084, 11.702], [1.428, 1.684, 5.383], [7.371, 4.934, 5.136], [9.78, 4.975, 8.23], [1.265, 2.643, 11.642], [6.162, 5.963, 5.625], [6.855, 2.518, 5.988], [9.676, 9.382, 6.531], [8.59, 4.231, 7.404], [10.389, 1.69, 5.952], [5.376, 8.168, 9.099], [3.717, 4.89, 7.457], [0.492, 8.458, 6.286], [6.116, 8.976, 11.908], [9.171, 5.48, 9.656], [5.726, 2.43, 9.413], [9.977, 6.544, 10.577], [3.455, 8.974, 23.892], [0.9, 9.448, 14.738], [8.083, 1.768, 16.874], [9.657, 5.456, 15.241], [1.706, 2.573, 23.462], [1.706, 7.822, 23.459], [9.937, 6.623, 16.827], [6.958, 6.533, 23.828], [6.952, 1.254, 14.372], [3.455, 5.158, 22.361], [5.206, 7.822, 23.46], [3.394, 0.269, 20.148], [0.182, 2.857, 15.81], [3.74, 1.906, 17.085], [6.928, 5.111, 20.181], [10.459, 10.409, 22.361], [8.253, 7.545, 15.879], [5.947, 1.229, 18.539], [10.454, 3.724, 23.885], [5.204, 9.289, 22.072], [1.69, 2.02, 16.782], [8.758, 4.688, 19.454], [5.296, 5.983, 19.336], [6.801, 8.202, 17.179], [2.819, 7.656, 17.316], [7.188, 10.226, 20.287], [10.457, 6.534, 23.828], [3.457, 1.284, 23.834], [1.706, 4.038, 22.07], [8.85, 3.506, 15.825], [1.458, 10.419, 19.548], [8.708, 9.293, 22.068], [1.708, 1.311, 21.88], [8.709, 6.564, 21.874], [8.706, 2.571, 23.455], [10.457, 8.976, 23.886], [7.969, 1.1, 18.733], [6.953, 3.722, 23.881], [5.202, 1.31, 21.874], [6.957, 1.283, 23.825], [8.489, 8.546, 19.912], [1.901, 5.228, 19.39], [5.206, 6.561, 21.876], [9.05, 7.009, 18.722], [5.204, 2.572, 23.455], [8.705, 4.041, 22.067], [8.711, 1.313, 21.872], [10.455, 5.158, 22.36], [1.708, 6.56, 21.876], [6.956, 10.406, 22.359], [2.1, 3.511, 18.473], [3.456, 3.725, 23.887], [4.75, 8.726, 17.495], [6.955, 5.158, 22.359], [3.456, 10.407, 22.365], [10.174, 9.79, 20.199], [6.144, 6.282, 17.379], [6.515, 3.634, 16.011], [3.698, 4.738, 20.276], [0.774, 1.183, 18.284], [1.709, 9.286, 22.068], [8.707, 7.824, 23.456], [8.137, 9.499, 18.127], [3.456, 6.533, 23.831], [10.456, 1.283, 23.831], [5.203, 4.039, 22.065], [3.433, 6.839, 19.032], [6.956, 8.974, 23.885], [8.619, 2.759, 19.478], [8.133, 3.926, 13.874], [0.062, 5.056, 20.224], [4.048, 3.924, 14.692], [5.168, 9.721, 19.475], [4.067, 2.686, 19.146], [5.022, 2.291, 12.772], [1.258, 6.233, 17.795], [7.412, 2.426, 12.508], [8.069, 6.182, 14.007], [9.017, 4.717, 17.492], [5.23, 4.998, 16.124], [4.86, 4.395, 18.029], [7.8, 10.083, 14.394], [4.447, 4.96, 12.371], [3.716, 6.461, 13.774], [1.8, 0.431, 15.554], [5.951, 6.06, 14.686], [1.007, 6.025, 10.781], [1.954, 9.115, 18.3], [0.916, 7.93, 15.996], [3.651, 6.316, 15.985], [2.575, 8.602, 13.696], [6.55, 9.739, 15.793], [6.465, 7.827, 19.416], [5.799, 1.527, 16.29]]}, "structure_after_r2SCAN": {"cell_angstrom": [10.5, 10.5, 29.0], "elements": "O O O O O O O O O Si O O Si Si O Si Si Si O O O O O O O Si O O O O O Si O O O O O O O O O O Si Si Si O Si O O O Si O O O Si Si O O Si Si Si O Si O Si Si O O Si O Si Si O Hf O O Hf Hf Hf O O Hf Hf O O O O Hf O O O O Hf Hf Hf Hf Hf O O O O Hf Hf O O O Hf O Hf O O O Hf Hf O O Hf O O Hf O Hf O O O Hf Hf O O O O O O Hf O O O O O O O O O O Dy Dy O O Dy Dy O Ta O Ta O Dy O O O O O O O O O Dy", "tags": "0110111011010100010100100010011100100001110011011111110100010000010011112111221212211112112211111122211222221222112122222212122111112212221211111111111111111111111111", "positions_angstrom": [[2.528, 2.356, 7.651], [2.433, 8.22, 10.972], [9.655, 0.051, 10.532], [9.384, 2.866, 5.378], [2.563, 2.853, 12.307], [0.157, 3.814, 12.008], [0.11, 9.272, 12.746], [5.701, 1.542, 8.036], [5.811, 0.036, 11.803], [2.463, 8.603, 9.383], [9.777, 0.232, 5.648], [1.569, 5.677, 13.442], [1.121, 2.605, 8.425], [9.981, 0.09, 12.116], [4.651, 5.591, 5.108], [5.046, 5.304, 8.262], [5.757, 1.38, 6.423], [10.22, 9.501, 9.482], [10.267, 6.33, 7.463], [8.551, 0.422, 12.786], [6.161, 8.542, 7.766], [0.676, 4.146, 8.268], [4.605, 8.275, 12.383], [8.3, 8.687, 6.096], [2.06, 7.514, 8.249], [2.782, 2.344, 6.032], [3.241, 0.056, 12.02], [6.246, 7.569, 5.323], [6.214, 5.723, 7.231], [9.865, 8.017, 10.05], [1.318, 9.744, 9.253], [0.56, 5.359, 12.305], [2.756, 3.814, 5.344], [6.211, 10.37, 5.949], [6.922, 2.325, 10.374], [10.495, 1.789, 7.583], [9.468, 9.701, 8.102], [2.093, 6.323, 5.939], [4.251, 1.66, 5.81], [4.0, 9.084, 9.135], [1.224, 2.308, 10.016], [6.324, 8.4, 10.376], [6.706, 8.83, 6.269], [8.045, 3.649, 5.964], [3.076, 8.955, 12.261], [4.379, 1.708, 10.2], [3.29, 5.213, 5.927], [9.523, 6.201, 12.19], [0.496, 1.312, 12.355], [4.85, 6.625, 9.178], [3.884, 3.513, 13.001], [5.402, 3.994, 9.111], [7.146, 8.533, 12.983], [9.299, 9.783, 15.144], [1.117, 7.121, 6.978], [4.49, 1.016, 11.633], [1.428, 1.684, 5.383], [7.371, 4.934, 5.136], [9.78, 4.975, 8.23], [1.136, 2.581, 11.623], [6.162, 5.963, 5.625], [6.855, 2.518, 5.988], [9.676, 9.382, 6.531], [8.59, 4.231, 7.404], [10.389, 1.69, 5.952], [5.35, 8.161, 9.083], [3.717, 4.89, 7.457], [0.492, 8.458, 6.286], [6.023, 8.917, 11.868], [9.144, 5.482, 9.633], [5.666, 2.416, 9.408], [9.94, 6.527, 10.587], [3.095, 8.538, 23.743], [0.734, 9.218, 14.702], [7.8, 1.462, 16.781], [9.428, 5.208, 15.138], [1.346, 2.138, 23.313], [1.347, 7.387, 23.31], [9.678, 6.358, 16.722], [6.598, 6.097, 23.679], [6.773, 1.05, 14.327], [3.096, 4.723, 22.212], [4.847, 7.386, 23.311], [3.064, -0.06, 20.02], [-0.12, 2.576, 15.693], [3.46, 1.666, 16.979], [6.555, 4.718, 20.045], [10.1, 9.973, 22.212], [8.026, 7.321, 15.76], [5.651, 0.958, 18.428], [10.094, 3.288, 23.736], [4.845, 8.853, 21.923], [1.395, 1.81, 16.714], [8.41, 4.407, 19.319], [4.976, 5.72, 19.281], [6.514, 7.913, 17.042], [2.507, 7.362, 17.246], [6.853, 9.905, 20.149], [10.097, 6.099, 23.679], [3.098, 0.848, 23.685], [1.347, 3.602, 21.921], [8.563, 3.246, 15.734], [1.122, 10.154, 19.443], [8.349, 8.857, 21.919], [1.349, 0.875, 21.731], [8.35, 6.128, 21.725], [8.346, 2.136, 23.306], [10.097, 8.54, 23.737], [7.675, 0.8, 18.642], [6.594, 3.286, 23.732], [4.843, 0.874, 21.725], [6.598, 0.847, 23.676], [8.144, 8.224, 19.786], [1.569, 4.932, 19.306], [4.846, 6.125, 21.727], [8.738, 6.715, 18.596], [4.845, 2.136, 23.306], [8.346, 3.605, 21.918], [8.352, 0.877, 21.723], [10.096, 4.722, 22.211], [1.349, 6.124, 21.727], [6.597, 9.97, 22.21], [1.788, 3.23, 18.353], [3.097, 3.289, 23.738], [4.471, 8.417, 17.37], [6.596, 4.722, 22.21], [3.097, 9.971, 22.216], [9.823, 9.478, 20.045], [5.931, 5.983, 17.352], [6.256, 3.379, 15.931], [3.359, 4.397, 20.148], [0.458, 0.906, 18.162], [1.349, 8.851, 21.919], [8.348, 7.389, 23.307], [7.794, 9.195, 18.0], [3.096, 6.097, 23.682], [10.097, 0.847, 23.682], [4.844, 3.603, 21.916], [3.107, 6.551, 18.97], [6.597, 8.538, 23.736], [8.312, 2.48, 19.326], [7.878, 3.75, 13.796], [-0.282, 4.688, 20.082], [3.857, 3.786, 14.608], [4.844, 9.45, 19.316], [3.787, 2.406, 19.03], [4.904, 2.194, 12.719], [0.963, 5.931, 17.7], [7.277, 2.2, 12.481], [7.847, 5.977, 13.925], [8.734, 4.449, 17.368], [4.99, 4.766, 16.082], [4.524, 4.148, 17.912], [7.641, 9.89, 14.403], [4.322, 4.869, 12.309], [3.606, 6.354, 13.75], [1.593, 0.212, 15.491], [5.75, 5.916, 14.685], [0.952, 5.977, 10.813], [1.675, 8.86, 18.198], [0.696, 7.659, 15.915], [3.423, 6.083, 15.924], [2.496, 8.481, 13.673], [6.285, 9.492, 15.683], [6.14, 7.524, 19.35], [5.527, 1.275, 16.198]]}, "notes_on_the_results": {"known_limit": "Where our DFT code holds a lanthanide's 4f shell in the core, it uses pslibrary's PAW files with an added f projector. That projector was set by agreement with VASP, so a repeat in VASP isn't wholly independent. "}, "run_times": ["melt and quench of 2 cells with the learned potential PET-MAD, 64 runs (166 atoms): 2,088 to 6,981 s each on 4 vCPUs (AMD EPYC, Intel Xeon).", "r²SCAN relaxation in our DFT code, 127 runs (166 atoms): 126 to 1,321 s each on 16 vCPUs (AMD EPYC, Intel Xeon).", "HSE06 single point in our DFT code, 4 runs (166 atoms): 553 to 970 s each on 16 vCPUs (AMD EPYC, Intel Xeon)."]}